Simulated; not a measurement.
{"step": "Si• + H₂O → Si–OH + H", "site": "a dangling bond on Si, backed by two N and one O", "place": "4.1 Å into the amorphous Si₄O₅N₂ from interface 1, Si(001) under Si₄O₅N₂", "stack": "Si₄O₅N₂ on Si(001)", "series": ["a molecule that passivates one dangling bond and frees an H atom (at H148, a dangling bond on Si, backed by two N and one O) in a stack of Si₄O₅N₂ on Si(001), by the molecule", "the step X• + H₂O → X–OH + H (X is the site's own atom), at the dangling bonds in a stack of Si₄O₅N₂ on Si(001)"], "model": "The clean cell has 236 atoms and is 11.5 × 11.5 Å in the plane. It repeats 18 Å of Si and 11 Å of amorphous Si₄O₅N₂, with no vacuum. In the plane the Si has r²SCAN's lattice constant (a = 5.444 Å). The film is one small, fully bonded network of about 2.4 g/cm³, which stands in for the glass. The channel's atoms with one, two and three bonds to O or N number 4, 4 and 1 at interface 1, and 4, 5 and 3 at interface 2. The cell is one of 48 networks that were annealed by switching bonds under a model of springs, with six H atoms on chosen sorts of site. The learned potential PET-MAD relaxed the lowest, and r²SCAN chose among eight for a low energy, a clean gap, a small field in the channel and a usual density. The cell was aged until 47 anneals and pushes with PET-MAD proposed nothing that r²SCAN put 0.01 eV lower. r²SCAN then relaxed its atoms and its period. A real interface has many local structures, and this is only one.", "method": "Plane-wave PAW DFT in our DFT code, with waves that fade out about a cutoff of 510 eV and end at 561, the one k-point (¼, ¼, ¼) and 0.01 eV of Gaussian smearing. A model of springs sketched routes for this step, with its possible partners and the sides from which they meet. A learned potential followed those, and proposed 4 routes. The meta-GGA r²SCAN took a single point at each one's top, and relaxed the ends of each, with all atoms free in a fixed lattice. It ran a climbing-image nudged elastic band of five inner images on 2 of them, and the one with about the lowest top is given, with a preference for the named bonds and for low ends. The screened hybrid HSE06 then relaxed that route's ends and band again. The values in the double range-separated hybrid HISS and the long-range corrected hybrid LC-ωPBE are single points on HSE06's structures. The values in r²SCAN+rVV10 and the GGA RPBE are single points on r²SCAN's structures. The periodic images of each stage's fitted dipole are removed by this study's own model of layered dielectrics. Every functional's start, top and end were solved with a search for lower electronic states. This is one step at one site of one model, and another mechanism can be lower. The energies have no vibrations, tunnelling or temperature.", "known_errors": "Against 10 measured activation energies of H₂'s reaction with dangling bonds and of the H's loss, with zero-point terms, HSE06 was 0.35 eV off on average (16% of their size). That missed our marks, but beat predicting no change between like cases. The others' mean misses were: HISS 0.36 eV (17%), r²SCAN 0.39 eV (18%). At the Si and Ge of a channel, its barriers counted from H₂ in the gas were on average 0.33 eV too low (21%), and its energies to free an H atom 0.48 eV too high (18%). Some of the measured barriers count from H₂ dissolved in the oxide, which could move that first error by 0.1 eV (6%) either way. Those are all in Si, SiGe, SiC or SiO₂, and no other material's, passivant's or step's energy was checked. In 162 cases drawn at random, a wider search from another seed found a top over 0.1 eV lower in r²SCAN for 11, by up to 1.05 eV (65% of its barrier). In 124 cases, VASP's r²SCAN barrier on the same structures differed by 0.01 eV on average (0.9%). A site alone was relaxed once from the clean stack's structure, with no search for lower forms. ", "notes": ["In HSE06 and r²SCAN the program warned that an end may lie above its minimum, which would make the barrier from it too low.", "In HSE06 the path passes a well of at least 0.67 eV, so it is more than one step, and only one of its tops was climbed.", "In HSE06 the path dips at least 0.47 eV under its end on that side of the top, so the barrier from that dip is higher.", "In r²SCAN the path passes a well of at least 0.75 eV, so it is more than one step, and only one of its tops was climbed.", "In r²SCAN the path dips at least 0.66 eV under its end on that side of the top, so the barrier from that dip is higher."], "conventions": "The reaction energy is the end's less the start's. Each is this route's own local minimum, with the reactants or the products side by side, and their lowest form can lie well under it. Atoms keep their numbers in the clean stack, but for added ones and the site's own H, which follow those, and z runs across the layers. Each near atom is given in one periodic image, so a bond may cross the cell's edge. An IAO charge is an atom's charge in our DFT code's intrinsic atomic orbitals.", "bonds_in_HSE06": {"broken": ["O237–H239"], "formed": ["Si147–O237"]}, "barrier_eV": {"HSE06": 1.1, "HISS": 1.19}, "reverse_barrier_eV": {"HSE06": 0.78, "HISS": 0.98}, "reaction_energy_eV": {"HSE06": 0.32, "HISS": 0.21}, "agreement_of_the_functionals": {"spread_of_the_barrier": "0.18 eV, or 16% of HSE06's barrier", "all_give_the_reaction_energy_one_sign": true}, "paths": {"HSE06": {"distance_along_it_angstrom": [0.0, 1.94, 3.43, 5.96, 7.14, 8.81, 10.47], "uncorrected_energy_eV": [0.0, 0.02, -0.04, 1.1, -0.15, 0.52, 0.32], "lengths_angstrom": {"Si147–O237": [2.96, 2.56, 2.73, 2.06, 1.74, 1.65, 1.63], "O237–H239": [0.96, 0.96, 0.96, 1.28, 2.4, 2.38, 3.23]}}}, "rates": {"about": "Estimates as (kT/h) exp(−barrier/kT), with any zero-point term above, and with no entropy or tunnelling. They are for atoms that already lie as at that end, so the supply of a reactant isn't in them. A barrier under 0.15 eV has none, nor has a path with no top between its ends, or an end that is held or that lies over a dip. The isotope ratio is from the harmonic partition functions of the modes above. An error of 0.1 eV is a factor of 18 at 125 °C, and of 6 at 400 °C.", "forward at 125 °C": {"log10_per_second": {"HSE06": 1.1, "HISS": 0.0}, "spread_in_decades": 2.3, "rate_over_that_with_D_for_every_moving_H": 4.6}, "forward at 400 °C": {"log10_per_second": {"HSE06": 6.2, "HISS": 5.5}, "spread_in_decades": 1.3, "rate_over_that_with_D_for_every_moving_H": 2.7}}, "electrons_in_HSE06": {"gap of Si, eV": 1.13, "start": {"iao_charges": {"O237": -0.76, "H238": 0.37, "H239": 0.39, "Si147": 1.2}, "hirshfeld_spins": {"Si147": 0.58, "N132": 0.09}, "localised orbitals over the valence edge of Si": [{"eV": -0.31, "spin": "up", "filling": 1.0, "largest_shares": {"Si147": 0.5, "N132": 0.11, "O186": 0.09}}]}, "top": {"iao_charges": {"O237": -0.71, "H238": 0.37, "H239": 0.11, "Si147": 1.43}, "hirshfeld_spins": {"O237": 0.34, "Si147": 0.27, "H239": 0.17}, "localised orbitals over the valence edge of Si": [{"eV": -0.69, "spin": "up", "filling": 1.0, "largest_shares": {"H239": 0.27, "O237": 0.2, "Si147": 0.12, "N140": 0.05}}]}, "end": {"iao_charges": {"O237": -0.85, "H238": 0.36, "H239": 0.01, "Si147": 1.67}, "hirshfeld_spins": {"H239": 0.79}, "localised orbitals over the valence edge of Si": [{"eV": -2.48, "spin": "up", "filling": 1.0, "largest_shares": {"H239": 0.26, "N140": 0.12, "N132": 0.04}}]}}, "ends_in_HSE06": {"start": [{"atom": "O237", "bonds_angstrom": {"H239": 0.961, "H238": 0.971}, "bond_angles_degrees": [105.4]}, {"atom": "H238", "bonds_angstrom": {"O237": 0.971}}, {"atom": "H239", "bonds_angstrom": {"O237": 0.961}}, {"atom": "Si147", "bonds_angstrom": {"O186": 1.65, "N140": 1.725, "N132": 1.837}, "bond_angles_degrees": [86.7, 111.6, 135.2]}], "end": [{"atom": "O237", "bonds_angstrom": {"H238": 0.972, "Si147": 1.633}, "bond_angles_degrees": [113.4]}, {"atom": "H238", "bonds_angstrom": {"O237": 0.972}}, {"atom": "H239", "bonds_angstrom": {}}, {"atom": "Si147", "bonds_angstrom": {"O186": 1.63, "O237": 1.633, "N140": 1.73, "N132": 1.815}, "bond_angles_degrees": [87.2, 98.3, 98.8, 109.4, 126.2, 141.5]}]}, "near_atoms_in_HSE06_angstrom": {"start": {"H239": [-0.05, 2.38, 1.33], "O237": [-0.91, 2.15, 0.96], "Si147": [1.4, 0.75, -0.24], "H238": [-1.0, 2.7, 0.16], "O209": [0.05, -0.88, 1.98], "O186": [1.62, 1.15, 1.34], "N132": [1.0, 1.68, -1.78], "Si155": [-1.46, -1.49, 1.82], "O212": [-1.93, -2.02, 0.34], "Si183": [1.14, 0.17, 2.59], "N134": [-1.44, 0.64, -2.4], "N139": [1.07, -0.95, -2.68], "N140": [2.89, 0.34, -1.01], "Si118": [-0.64, -0.9, -2.97], "Si163": [2.05, 0.48, -2.54], "Si180": [-0.56, 2.18, -2.34], "O200": [-2.44, -0.31, 2.31], "N129": [-1.3, -2.4, -2.28], "O185": [-3.42, -0.86, -1.42], "O191": [-1.16, 3.46, -1.39], "Si157": [-3.17, 0.47, -2.29], "O216": [0.58, 1.13, 3.78], "O198": [2.42, -0.63, 3.15], "O215": [2.93, -2.68, -1.5], "H144": [-1.58, 3.7, 1.68], "O192": [-3.9, 1.59, 1.27], "Si167": [4.57, 0.34, -1.1], "O194": [0.76, -4.29, 2.04], "N143": [-1.66, 4.66, 2.03], "O228": [-0.02, 3.63, 4.06], "Si176": [-2.05, 4.88, -1.5], "O218": [4.83, -3.12, 0.29], "N135": [-3.28, 5.05, -0.28]}, "top, those over 0.1 Å from the start": {"H239": [0.0, 0.0, 0.0], "O237": [-0.63, 1.06, 0.33], "Si147": [1.34, 0.94, -0.22], "H238": [-1.24, 1.01, -0.42], "H144": [-1.31, 3.78, 1.46]}, "end, those over 0.1 Å from the start": {"H239": [2.17, -2.04, 0.88], "O237": [-0.09, 0.05, -0.11], "Si147": [1.31, 0.88, -0.23], "H238": [-0.7, 0.21, -0.85], "O209": [0.09, -0.97, 2.19], "N140": [2.78, 0.3, -0.94], "O198": [2.48, -0.56, 3.16], "H144": [-1.27, 3.84, 1.43], "Si167": [4.47, 0.36, -1.04]}}, "run_times": ["r²SCAN relaxation in our DFT code (236 atoms): 60 s on 16 vCPUs (AMD EPYC).", "r²SCAN single point with a search for lower states in our DFT code, 5 runs (235 to 238 atoms): 93 to 466 s each on 16 vCPUs (AMD EPYC, Intel Xeon).", "sketches of the reaction's routes from a model of springs: 3 s on 2 vCPUs (AMD EPYC).", "searches for saddles and their ends with a learned potential, and not DFT (238 atoms): 107 s on one shared H100.", "r²SCAN single point in our DFT code, 4 runs (238 atoms): 49 to 165 s each on 16 vCPUs (AMD EPYC, Intel Xeon).", "r²SCAN relaxation of a reaction's end in our DFT code, 11 runs (235 to 238 atoms): 112 to 345 s each on 16 vCPUs (AMD EPYC, Intel Xeon).", "r²SCAN elastic band in our DFT code, 2 runs (238 atoms): 2,554 to 3,606 s each on 16 vCPUs (AMD EPYC, Intel Xeon).", "HSE06 relaxation in our DFT code (236 atoms): 245 s on 16 vCPUs (AMD EPYC).", "HSE06 single point with a search for lower states in our DFT code, 5 runs (235 to 238 atoms): 29 to 53 s each on one H200.", "HSE06 relaxation of a reaction's end in our DFT code, 3 runs (235 to 238 atoms): 19 to 22 s each on one H200.", "HSE06 elastic band in our DFT code (238 atoms): 356 s on one H200.", "HISS single point with a search for lower states in our DFT code, 5 runs (235 to 238 atoms): 44 to 78 s each on one H200.", "RPBE single point with a search for lower states in our DFT code, 5 runs (235 to 238 atoms): 75 to 387 s each on 16 vCPUs (AMD EPYC, Intel Xeon).", "r²SCAN+rVV10 single point with a search for lower states in our DFT code, 5 runs (235 to 238 atoms): 127 to 338 s each on 16 vCPUs (AMD EPYC, Intel Xeon).", "LC-ωPBE single point with a search for lower states in our DFT code, 4 runs (235 to 238 atoms): 59 to 110 s each on one H200.", "LC-ωPBE single point with a search for lower states in our DFT code (236 atoms): 68 s on one H100.", "r²SCAN displacements of hydrogen in our DFT code, 3 runs (238 atoms): 233 to 320 s each on 16 vCPUs (AMD EPYC)."]}